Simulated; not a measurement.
{"material": "amorphous La₇₆Sc₂₄ oxide", "nominal_atomic_percent": {"La": 30.4, "O": 60.0, "Sc": 9.6}, "how_its_cells_were_made": "The learned potential PET-MAD-S 1.6 cooled 6 melts of about 100 atoms (starting temperature 3800 to 4300 K) at 88 to 250 K/ps, with its pressure corrected to DFT's, to 45% of their starting temperature, and then to 300 K in a few ps. VASP, in r²SCAN+rVV10 without spin, then relaxed each glass's atoms and volume at 0 K. Springs kept the hot anions from pairing. So fast a quench leaves more disorder than a real glass has, and the composition may really crystallise or unmix.", "cell": "Number 6 of 6. One cell's values scatter about the glass's.", "atoms_in_the_cell": {"La": 30, "O": 60, "Sc": 10}, "structure": {"method": "A learned potential's quench, last relaxed in r²SCAN+rVV10 by our DFT code.", "cubic_cell_side_angstrom": 11.68, "positions_angstrom": {"La": [[7.41, 6.65, 3.37], [7.46, 10.98, 10.29], [9.52, 8.59, 0.51], [5.7, 5.37, 10.8], [3.78, 7.25, 4.53], [9.82, 8.96, 4.28], [2.69, 2.96, 11.27], [5.18, 2.17, 4.97], [1.1, 9.58, 2.03], [3.4, 10.91, 10.87], [10.13, 11.28, 7.8], [0.19, 2.69, 8.66], [5.65, 9.56, 2.12], [2.08, 3.52, 5.13], [6.12, 1.74, 1.26], [11.14, 3.41, 2.32], [0.15, 8.57, 9.42], [6.16, 5.25, 6.73], [8.15, 8.61, 7.42], [10.9, 5.64, 6.42], [2.14, 11.54, 7.55], [2.9, 0.89, 2.47], [2.93, 7.0, 0.58], [0.11, 0.49, 4.64], [5.3, 2.17, 8.67], [9.28, 2.23, 10.91], [8.85, 6.02, 9.56], [4.51, 8.55, 8.36], [2.59, 5.62, 8.57], [8.84, 0.28, 2.51]], "O": [[5.4, 10.1, 9.9], [10.02, 2.02, 3.84], [4.6, 3.55, 6.84], [9.9, 4.45, 11.52], [5.16, 9.07, 4.32], [7.28, 1.49, 4.02], [11.61, 9.56, 11.62], [4.21, 6.92, 10.08], [5.33, 11.62, 6.11], [4.12, 1.24, 0.27], [4.23, 3.9, 9.78], [3.79, 4.86, 0.72], [1.18, 7.25, 7.55], [4.31, 6.62, 6.85], [10.14, 4.35, 8.47], [8.89, 4.18, 5.97], [1.44, 6.9, 10.5], [3.52, 9.3, 0.96], [3.03, 1.25, 9.18], [9.28, 9.52, 9.54], [10.5, 7.06, 10.76], [2.07, 7.5, 2.88], [11.68, 2.04, 11.14], [9.05, 10.91, 5.44], [7.84, 6.44, 0.2], [6.98, 11.17, 1.04], [0.26, 11.36, 9.3], [6.49, 4.48, 4.32], [2.96, 1.14, 5.28], [8.19, 7.44, 5.33], [4.45, 2.7, 2.76], [11.67, 7.53, 4.91], [3.52, 4.98, 4.13], [9.59, 1.68, 8.58], [9.05, 4.87, 2.96], [1.27, 4.3, 10.03], [0.71, 5.35, 1.35], [2.03, 10.72, 3.81], [2.58, 9.69, 9.04], [0.19, 4.77, 4.21], [9.93, 7.27, 7.86], [6.9, 1.59, 10.5], [6.84, 7.1, 8.4], [1.59, 11.61, 0.74], [8.6, 2.52, 1.46], [10.85, 7.86, 2.29], [5.18, 6.77, 2.56], [7.1, 2.07, 6.79], [9.62, 0.06, 0.1], [1.14, 4.3, 7.1], [3.07, 9.39, 6.2], [7.64, 10.97, 7.83], [10.8, 10.74, 2.99], [4.84, 11.52, 3.13], [7.17, 4.19, 8.79], [0.12, 10.09, 6.55], [6.39, 4.2, 1.16], [0.29, 1.24, 6.82], [1.13, 2.2, 3.26], [8.1, 8.84, 2.58]], "Sc": [[4.03, 10.7, 4.87], [0.39, 6.48, 3.11], [1.22, 8.57, 6.12], [4.78, 4.67, 2.53], [11.6, 11.63, 11.26], [8.34, 3.31, 4.25], [8.57, 3.18, 7.67], [0.06, 5.52, 11.17], [8.35, 4.65, 1.12], [7.31, 0.19, 6.07]]}}, "density": {"method": "The volume that VASP's r²SCAN+rVV10 gave after the learned potential's quench.", "known_error": "It was 4% from the measured density (root mean square) in 45 oxide glasses and dense films.", "g_per_cm3": 5.81}, "thermal_conductivity": {"method": "Calculated by the harmonic theory of Allen and Feldman, in r²SCAN+rVV10 without spin, by our plane-wave PAW DFT code. That relaxed the cell's atoms again at its volume, to 0.003 eV/Å, and found its force constants by perturbation theory, at 500 eV and Γ. They were interpolated to 4×4×4 wavevectors, with the long-ranged forces of the Born charges. A mode's diffusivity sums its couplings to the others by the heat flux, and we gave that sum's delta function a Gaussian's standard deviation of 0.87 meV, which is four spacings of the lower half of the modes. The modes have Bose–Einstein statistics, and the structure is frozen at every temperature. Anharmonicity, the long free paths of sound waves, any electrons' heat and a film's interfaces are left out.", "known_error": "It usually reads low, and it failed its check on films. For about 55 bulk oxide glasses at room temperature, it gave a median 0.8 of the measured value, and 0.65 to 1.1 for eight in ten. About a quarter of those were measured as diffusivities, which we multiplied by our own heat capacities. For 19 oxide and nitride films the median was 0.8 too, but that range was 0.5 to 1.6, and it predicted the changes between one laboratory's films no better than assuming none. In–Zn and In–Ga–Zn oxides read 0.45 to 0.75, and no oxide of Hf or Zr could be checked. Other temperatures are nearly unchecked, and the cold values can be much lower still, as Si₃N₄'s was at 100 K.", "cautions": ["Some of these results are doubtful; see the notes after them."], "at_300_k_w_per_m_k": 0.822, "along_x_y_and_z_at_300_k_w_per_m_k": [0.824, 0.832, 0.811], "by_temperature_w_per_m_k": {"100 K": 0.467, "150 K": 0.617, "200 K": 0.716, "250 K": 0.78, "300 K": 0.822, "400 K": 0.871, "500 K": 0.897, "600 K": 0.912}, "notes_on_the_results": {"cautions": ["In this cell, some interpolated modes away from Γ are imaginary, and are left out."]}}, "dielectric_response": {"method": "Perturbation theory in r²SCAN+rVV10 by our DFT code, on a shifted 2×2×2 mesh, with the ions' part from the harmonic modes at Γ. One soft mode can dominate that part in a cell.", "known_error": "These weren't themselves checked against measurements. In 356 oxide cells both constants were a median 2% above those of a method in VASP, whose static constant erred by about 25% against measured oxides. That one was 1.6 to 1.8 times too high for five of nine films with much La or Zr, and only 0.4 to 0.6 of the four highest measured constants, those of Nb₂O₅, SrTa₂O₆, LaLuO₃ and a bismuth borate.", "electronic_dielectric_constant": 4.34, "static_dielectric_constant": 25.8, "mean_born_charges_e": {"La": 4.08, "O": -2.63, "Sc": 3.55}}, "notes_on_the_results": {"remarks": ["1 of the 6 melts showed Bragg peaks at first, and ended amorphous only when cooled again, faster."]}, "run_times": ["r²SCAN+rVV10 relaxation, perturbation theory with a field and Allen–Feldman sums in our DFT code (100 atoms): 751 s on 16 vCPUs (AMD EPYC)."]}